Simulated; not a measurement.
{"formula": "GaGeO3", "space_group": "P-31m", "property": "electric field gradients and quadrupole couplings", "method": {"name": "r²SCAN", "program": "dft", "known_error": "In our tests on 74 crystals, 83 quadrupole couplings of various elements lay typically 10% from the measured ones, and within 25% four times in five, though small ones can be far off."}, "notes": ["The gradients are for atoms at rest. Vzz is the tensor's principal value of largest size. A coupling is the size of eQVzz/h, for the isotope's tabulated quadrupole moment Q (Stone, IAEA, INDC(NDS)-0833, 2021).", "The remaining notes are on the crystal's structure and ground state.", "The gap in r²SCAN is typically 20 to 30% too narrow, by our tests."], "structure": {"cell": {"a": 4.956, "c": 5.845}, "sites": [["Ga", "2c", "1/3", "2/3", 0], ["Ge", "2e", 0, 0, 0.2933], ["O", "6k", 0.3378, 0, 0.1868]], "relaxed_in": "r²SCAN", "starting_structure": "a calculated one from the Alexandria database"}, "values": {"sites": {"Ga": {"Vzz_1e21_V_per_m2": 0.73, "asymmetry": 0.0, "Vzz_axis": "along c", "isotope": "69Ga", "quadrupole_coupling_size_MHz": 3.01, "highest_NQR_line_MHz": 1.5}, "Ge": {"Vzz_1e21_V_per_m2": -7.33, "asymmetry": 0.0, "isotope": "73Ge", "quadrupole_coupling_size_MHz": 34.7, "highest_NQR_line_MHz": 5.79}, "O": {"Vzz_1e21_V_per_m2": 10.0, "asymmetry": 0.76, "isotope": "17O", "quadrupole_coupling_size_MHz": 6.22, "highest_NQR_line_MHz": 1.71}}}, "ground_state": {"method": "r²SCAN", "program": "dft", "energy_above_hull_meV_per_atom": 44, "magnetic_order": "none"}, "notes_on_the_results": {"notes": ["By Löwdin's projections, Ga's p orbital along the axis of Vzz holds 0.42 electrons, and the two across it 0.43 each on average. These counts move charge from anions to cations, so they compare only between sites with like neighbours, and to about 0.03 electron. In our tests an imbalance of under 0.2 electron followed the gradient poorly."]}, "run_times": {"this_property": ["r²SCAN single point with electric field gradients (10 atoms, 448 k-points): 9 s on 4 vCPUs (AMD EPYC).", "r²SCAN single point (10 atoms, 448 k-points): 14 s on 4 vCPUs (AMD EPYC).", "Together these used 92 vCPU-seconds."]}}